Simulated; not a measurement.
{"title": "Infrared bands of the groups that end amorphous Si₃N₄ with 4.3 F and 4.3 NH per nm²", "sort": "a face's ending", "surface": "amorphous Si₃N₄ with 4.3 F and 4.3 NH per nm²", "series": [{"series": "faces that are ended with F", "what_changes": "the surface", "here": "amorphous Si₃N₄ with 4.3 F and 4.3 NH per nm²"}], "method": {"structures": "The slab was cut from a glass that learned NEP potentials quenched from the melt, and that r²SCAN+rVV10 relaxed to zero stress. Its lower part is held, and the cut bonds there are capped with H. The learned PET-MAD-S 1.6 annealed both the glass and the slab's top, and r²SCAN+rVV10 then chose among several forms. This is one patch of 1.2 nm² of one glass, whose sites differ from each other and from other patches'. Its top has tetrahedra that share an edge, which may be unusually reactive. r²SCAN+rVV10 in our DFT code relaxed the slab. The periodic cell is 10.73 by 10.87 Å at 87°, with about 10 Å of vacuum along z. For this record each method relaxed all but the 39 held atoms again, in that same cell, by our quasi-Newton optimiser on VASP's forces, to 0.015 eV/Å unless a doubt says otherwise.", "dft": "Plane-wave PAW DFT in VASP 6.6.1, with a cutoff of 520 eV, the Γ point alone, Gaussian smearing of 0.01 eV, a dipole correction, and no spin unless a note says so. A value is r²SCAN+rVV10's unless it names another method.", "vibrations": "Each method's force constants are from central differences of its forces, at ±0.03 Å, or ±0.015 Å for an H on C, N, O, F or another H. Only the atoms whose positions are listed move: the top's ending groups, and usually the atoms that hold them. The others are held in place, and atoms that a translation of the slab relates share their constants.", "bands": "A band gathers nearby modes with one assignment, and gives their summed intensity and their mean wavenumber, weighted by the intensities of r²SCAN+rVV10's modes. Another method's modes, and those with every moving H replaced by D, are matched by overlap, and left out where that is poor. Modes under 300 cm⁻¹ aren't given, nor the slab's own, nor most that are dark because like groups move out of phase. A band's coupling is the kinetic energy that the held neighbours would have as free masses, as a share of its own. It's stated from 4%, where the band is less sure, and the band is left out from 8%, or from 30% for a ligand's own motion. Some that are given still lie among the slab's own phonons, and would mix with them.", "assignments": "Our code makes the assignments, by each bond's share of the potential energy and the bends' kinetic energies. Shares are rough for bends, and for bonds in a ring or a bridge, so a name with a share under half is unsure too. “On” lists a group's bonded neighbours, and a dash says nothing of a bond's order. Symmetric and antisymmetric compare a bridge's bonds to like atoms, and otherwise the like bonds of the atom that is named first. A skeletal bend changes the directions of the named atom's bonds to heavy atoms. Its share is scaled down above 1100 cm⁻¹, where such motion is mostly recoil. A group is called hydrogen-bonded if its H points towards a C, N, O or F within 2.2 Å, and weakly so within 2.6 Å. Those limits are 2.3 and 2.9 Å for a heavier chalcogen or halogen, and 1.8 and 2.05 Å for a hydride. A force constant is the Cartesian one between the bond's two atoms, along the bond, and not a valence one.", "intensities": "An intensity is the usual double-harmonic one, per mole of cells, for only the named directions of the field. The normal one is from the slope of the whole cell's dipole, so it includes the slab's screening, and is that for a field in the vacuum. The in-plane one sums both directions, from PBEsol's Born charges by perturbation theory, with no dipole correction. These are rough on so few k-points, and what their sum misses zero by is taken off the slab's own heavy atoms.", "anharmonicity": "“With anharmonicity” is an estimate for stretches of H, which takes each bond as a Morse oscillator whose exponent is from DFT's forces at ±0.06 Å, with one exponent for all of a carbon's H. It's rough for hydrogen-bonded groups."}, "known_errors": ["Against 27 measured bands of groups on oxides and nitrides, mostly as powders or films, r²SCAN+rVV10's wavenumbers (with anharmonicity for stretches of H, and otherwise harmonic) are a median 1.5% off, or 27 cm⁻¹, with 11 too high. 25 are within 6%, and the worst is 9% off. Of 24 differences of 20 cm⁻¹ or more between like bands, 19 have the right sign, and their median error is 60%. 2 more measured bands couldn't be matched with a calculated one. 1 hadn't finished, and couldn't turn the verdict. That missed our marks, which were a median of 2.5%, nine in ten within 6%, four signs in five, and differences to 50%.", "Intensities weren't checked on surfaces. In 21 measured bands of 8 small gases, r²SCAN+rVV10's are a median 18% off, and lie between 0.7 and 1.6 times the measured ones, which are themselves unsure by 10 to 20%.", "On 10 structures, letting one more shell of atoms move moved the bands above 1200 cm⁻¹ by a median of under 0.1% (at most 0.9%), and moved or split the lower ones by a median 0.7% (at most 7.4%). The former's intensities of over 10 km/mol changed by a median of under 1% (at most 87%).", "On 10 structures, a cutoff of 800 eV with finer grids (or on a metal a finer k-mesh and semicore shells) moved the bands above 1200 cm⁻¹ by a median 0.4% (at most 0.9%), and moved or split the lower ones by a median 0.2% (at most 2.1%). The former's intensities of over 10 km/mol changed by a median 3% (at most 25%).", "Wavenumbers are unscaled, and are for this one structure at rest, with its periodic images moving in phase. Overtones, Fermi resonances, line widths, temperature, other conformers and sites, and coupling to groups that are held are all left out."], "on_this_surface": {"moving_atoms": "Si₅N₅H₅F₅", "modes_given": "17 of 60", "bands": [{"assignment": "N–H stretch of NH on two Si", "at": "N68 N72", "modes": 2, "harmonic_per_cm": {"r²SCAN+rVV10": 3576, "rev-vdW-DF2": 3468, "PBEsol": 3496}, "range_per_cm": [3563, 3588], "with_anharmonicity_per_cm": 3418, "harmonic_with_D_per_cm": 2618, "normal_intensity_km_per_mol": {"r²SCAN+rVV10": 34, "rev-vdW-DF2": 30, "PBEsol": 37}, "in_plane_intensity_km_per_mol": {"PBEsol": 18}, "bond_Å": {"r²SCAN+rVV10": 1.01, "rev-vdW-DF2": 1.02, "PBEsol": 1.019}, "force_constant_eV_per_Å2": 43.0}, {"assignment": "N–H stretch of weakly hydrogen-bonded NH on two Si", "at": "N65", "modes": 1, "harmonic_per_cm": {"r²SCAN+rVV10": 3542, "rev-vdW-DF2": 3435, "PBEsol": 3455}, "with_anharmonicity_per_cm": 3384, "harmonic_with_D_per_cm": 2592, "normal_intensity_km_per_mol": {"r²SCAN+rVV10": 16, "rev-vdW-DF2": 15, "PBEsol": 17}, "in_plane_intensity_km_per_mol": {"PBEsol": 110}, "bond_Å": {"r²SCAN+rVV10": 1.012, "rev-vdW-DF2": 1.022, "PBEsol": 1.023}, "force_constant_eV_per_Å2": 42.2, "hydrogen_bond": "2.42 Å from H to F"}, {"assignment": "N–H stretch of hydrogen-bonded NH on two Si", "at": "N54 N67", "modes": 2, "harmonic_per_cm": {"r²SCAN+rVV10": 3521, "rev-vdW-DF2": 3409, "PBEsol": 3432}, "range_per_cm": [3507, 3534], "with_anharmonicity_per_cm": 3363, "harmonic_with_D_per_cm": 2574, "normal_intensity_km_per_mol": {"r²SCAN+rVV10": 26, "rev-vdW-DF2": 25, "PBEsol": 29}, "in_plane_intensity_km_per_mol": {"PBEsol": 130}, "bond_Å": {"r²SCAN+rVV10": 1.014, "rev-vdW-DF2": 1.024, "PBEsol": 1.025}, "force_constant_eV_per_Å2": 41.3, "hydrogen_bond": "2.19 Å from H to F"}, {"assignment": "bend of NH on two Si", "at": "N54 N65 N67 N68", "share_percent": 78, "mixed_with": "antisymmetric Si–N stretch of NH on two Si (19%)", "modes": 4, "harmonic_per_cm": {"r²SCAN+rVV10": 1113, "rev-vdW-DF2": 1086, "PBEsol": 1062}, "range_per_cm": [1080, 1150], "by_field_per_cm": {"normal": 1131, "in_plane": 1113}, "normal_intensity_km_per_mol": {"r²SCAN+rVV10": 32, "rev-vdW-DF2": 29, "PBEsol": 31}, "in_plane_intensity_km_per_mol": {"PBEsol": 1500}}, {"assignment": "bend of NH on two Si", "at": "N72", "modes": 1, "harmonic_per_cm": {"r²SCAN+rVV10": 1025, "rev-vdW-DF2": 1000, "PBEsol": 988}, "harmonic_with_D_per_cm": 811, "normal_intensity_km_per_mol": {"r²SCAN+rVV10": 0.8, "rev-vdW-DF2": 0.7, "PBEsol": 0.6}, "in_plane_intensity_km_per_mol": {"PBEsol": 140}}, {"assignment": "antisymmetric Si–N stretch of NH on two Si", "at": "N65", "share_percent": 78, "modes": 1, "harmonic_per_cm": {"r²SCAN+rVV10": 959, "rev-vdW-DF2": 934, "PBEsol": 934}, "normal_intensity_km_per_mol": {"r²SCAN+rVV10": 0.3, "rev-vdW-DF2": 0.0, "PBEsol": 0.2}, "in_plane_intensity_km_per_mol": {"PBEsol": 290}, "bond_Å": {"r²SCAN+rVV10": 1.685, "rev-vdW-DF2": 1.695, "PBEsol": 1.692}, "force_constant_eV_per_Å2": 23.5}, {"assignment": "Si–F stretch of F on Si", "at": "F95", "share_percent": 80, "modes": 1, "harmonic_per_cm": {"r²SCAN+rVV10": 937, "rev-vdW-DF2": 897, "PBEsol": 911}, "harmonic_with_D_per_cm": 936, "normal_intensity_km_per_mol": {"r²SCAN+rVV10": 110, "rev-vdW-DF2": 120, "PBEsol": 110}, "in_plane_intensity_km_per_mol": {"PBEsol": 110}, "bond_Å": {"r²SCAN+rVV10": 1.585, "rev-vdW-DF2": 1.601, "PBEsol": 1.596}, "force_constant_eV_per_Å2": 30.9}, {"assignment": "Si–N stretch of NH on two Si", "at": "N68", "share_percent": 40, "mixed_with": "Si–F stretch of F on Si (38%)", "modes": 1, "harmonic_per_cm": {"r²SCAN+rVV10": 933, "rev-vdW-DF2": 906, "PBEsol": 905}, "normal_intensity_km_per_mol": {"r²SCAN+rVV10": 22, "rev-vdW-DF2": 2.0, "PBEsol": 3.1}, "in_plane_intensity_km_per_mol": {"PBEsol": 400}, "bond_Å": {"r²SCAN+rVV10": 1.691, "rev-vdW-DF2": 1.7, "PBEsol": 1.699}, "force_constant_eV_per_Å2": 23.2}, {"assignment": "Si–F stretch of F on Si", "at": "F91 F92 F93 F94", "share_percent": 78, "coupling_percent": 4, "modes": 4, "harmonic_per_cm": {"r²SCAN+rVV10": 874, "rev-vdW-DF2": 834, "PBEsol": 846}, "range_per_cm": [848, 889], "by_field_per_cm": {"normal": 878, "in_plane": 871}, "harmonic_with_D_per_cm": 881, "normal_intensity_km_per_mol": {"r²SCAN+rVV10": 74, "rev-vdW-DF2": 75, "PBEsol": 51}, "in_plane_intensity_km_per_mol": {"PBEsol": 140}, "bond_Å": {"r²SCAN+rVV10": 1.597, "rev-vdW-DF2": 1.615, "PBEsol": 1.608}, "force_constant_eV_per_Å2": 28.3}], "strongest_left_out_for_their_coupling": ["antisymmetric Si–N stretch of NH on two Si", "bend of NH on two Si", "skeletal bend at NH on two Si", "Si–N stretch of NH on two Si", "skeletal bend at Si on F and three N", "symmetric Si–N stretch of NH on two Si"], "agreement": "rev-vdW-DF2's wavenumbers lie a mean 3.2% below r²SCAN+rVV10's, and it agrees on the order of 16 of 16 pairs of bands 20 to 200 cm⁻¹ apart. PBEsol's wavenumbers lie a mean 3.0% below r²SCAN+rVV10's, and it agrees on the order of 16 of 16 pairs of bands 20 to 200 cm⁻¹ apart.", "positions_Å": "N54 4.65 3.80 10.39; Si61 9.42 2.74 10.98; Si62 6.47 1.75 11.24; Si63 12.16 4.24 11.09; Si64 7.92 7.51 11.26; N65 8.71 6.02 11.28; N67 5.27 9.27 11.37; N68 7.38 0.38 11.64; Si71 12.00 1.40 11.96; N72 10.99 -2.06 12.63; H86 4.99 4.09 11.30; H87 7.42 -0.08 12.53; H88 5.52 9.13 12.34; H89 8.63 5.40 12.08; H90 11.09 -2.75 13.37; F91 8.97 3.04 12.48; F92 6.31 2.78 12.44; F93 12.13 4.94 12.53; F94 7.03 7.56 12.59; F95 11.52 1.78 13.42"}, "run_times": ["r²SCAN+rVV10 relaxation in VASP, after a rough warm-up in PBEsol (95 atoms): 1,887 s on 16 vCPUs (AMD EPYC).", "r²SCAN+rVV10 force constants and dipole derivatives by finite differences in VASP, after a rough warm-up in PBEsol, 3 runs (95 atoms): 6,128 to 15,509 s each on 16 vCPUs (AMD EPYC).", "rev-vdW-DF2 relaxation in VASP, after a rough warm-up in PBEsol (95 atoms): 1,139 s on 16 vCPUs (AMD EPYC).", "rev-vdW-DF2 force constants and dipole derivatives by finite differences in VASP, after a rough warm-up in PBEsol, 3 runs (95 atoms): 2,263 to 2,764 s each on 16 vCPUs (AMD EPYC, Intel Xeon).", "PBEsol relaxation in VASP, after a rough warm-up in PBEsol (95 atoms): 651 s on 16 vCPUs (AMD EPYC).", "PBEsol force constants and dipole derivatives by finite differences in VASP, after a rough warm-up in PBEsol, 3 runs (95 atoms): 1,155 to 2,202 s each on 16 vCPUs (AMD EPYC).", "PBEsol Born charges by perturbation theory in VASP, after a rough warm-up in PBEsol (95 atoms): 807 s on 16 vCPUs (Intel Xeon)."]}